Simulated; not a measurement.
{"formula": "Mn2FeTi3(PO4)6", "space_group": "R3", "property": "magnetic ground state among collinear orders", "method": {"name": "r²SCAN+U (U = 1.7 eV on Mn, 2.5 eV on Fe and 1.4 eV on Ti)", "program": "dft", "known_error": "On oxides and halides with a U in our tests, it told rightly whether a magnet has a net moment or is an antiferromagnet in 158 of 184, missed measured ordered moments by 0.3 μB on average, and gave an order to 10 of 11 that really have none. Its competing phases and elements may have used one too. Put on one zero, their energies agreed within 0.13 meV per atom in nine of ten, but about one magnetic run in fifty ended in another state."}, "notes": ["The moments are spins alone, and a site's is that within a sphere whose radius is about 0.4 of its atom's shortest bond.", "A label such as Mn1 counts that element's sites, in the structure's order.", "In our tests on oxides, the gap in r²SCAN with a U missed measured ones by 0.5 eV on average, and was about as often too wide as too narrow."], "caution": "Some of these results are doubtful; see the notes after them.", "values": {"magnetic_order": "ferromagnetic", "kind_of_order_is_decided_in_this_method": false, "net_moment_μB_per_formula_unit": 14.0, "magnetisation_T": 0.36, "site_moments_μB": {"Mn1": 4.29, "Mn2": 4.35, "Fe": 3.48, "O7": 0.04}, "list_of_orders": [{"order": "spins opposed in none of the Fe–Mn1 pairs at 2.89 Å, all of the Fe–Mn2 pairs at 5.00 Å and none of the Mn1–Mn2 pairs at 6.12 Å", "energy_meV_per_magnetic_atom": -0.8}, {"order": "spins opposed in none of the Fe–Mn1 pairs at 2.89 Å, none of the Fe–Mn2 pairs at 5.00 Å and all of the Mn1–Mn2 pairs at 6.12 Å", "energy_meV_per_magnetic_atom": -0.6}, {"order": "spins opposed in none of the Fe–Mn1 pairs at 2.89 Å, 2/3 of the Fe–Mn2 pairs at 5.00 Å and 2/3 of the Mn1–Mn2 pairs at 6.12 Å", "energy_meV_per_magnetic_atom": -0.5}, {"order": "parallel spins", "energy_meV_per_magnetic_atom": 0}, {"order": "spins opposed in all of the Fe–Mn1 pairs at 2.89 Å, none of the Fe–Mn2 pairs at 5.00 Å and all of the Mn1–Mn2 pairs at 6.12 Å", "energy_meV_per_magnetic_atom": 7.3}, {"order": "Fe opposed to Mn (spins opposed in all of the Fe–Mn1 pairs at 2.89 Å, all of the Fe–Mn2 pairs at 5.00 Å and none of the Mn1–Mn2 pairs at 6.12 Å)", "energy_meV_per_magnetic_atom": 7.4}]}, "structure": {"cell": {"a": 8.612, "c": 20.881}, "sites": [["Mn", "3a", 0, 0, 0.0012], ["Mn", "3a", 0, 0, 0.4967], ["Fe", "3a", 0, 0, 0.1398], ["Ti", "3a", 0, 0, 0.3481], ["Ti", "3a", 0, 0, 0.6421], ["Ti", "3a", 0, 0, 0.8529], ["P", "9b", 0.0372, 0.3693, 0.9105], ["P", "9b", 0.0455, 0.6734, 0.4127], ["O", "9b", 0.0008, 0.1885, 0.3033], ["O", "9b", -0.0068, 0.807, 0.8069], ["O", "9b", 0.0079, 0.2136, 0.1824], ["O", "9b", 0.0245, 0.1842, 0.9185], ["O", "9b", 0.0216, 0.8393, 0.4177], ["O", "9b", 0.1647, 0.6961, 0.3548], ["O", "9b", 0.1631, 0.6974, 0.7365], ["O", "9b", 0.1596, 0.4914, 0.245]], "relaxed_in": "r²SCAN+U (U = 1.7 eV on Mn, 2.5 eV on Fe and 1.4 eV on Ti)", "starting_structure": "a calculated one from the Materials Project"}, "ground_state": {"method": "r²SCAN+U", "program": "dft", "energy_above_hull_meV_per_atom": 13}, "notes_on_the_results": {"notes": ["By their coarse meshes of k-points, the list's energies can be several meV off.", "The magnetic order is undecided, since the lowest states are too close to rank with confidence. One of them has opposed spins and no net moment, and the values are for another.", "No state is clearly lower than this one, of those found from 16 collinear starts. The list's distances and energies, per Mn or Fe atom, are from rougher runs with fewer k-points, on the structure relaxed from parallel spins. With the full k-points, and relaxed only where that promised a gain, the best other state lies 0.8 meV per Mn or Fe atom lower. That is so slight that parallel spins are shown by convention. The list leaves out further states, from −0.4 up.", "The electrons with a U may settle in several states, and this is the lowest that a search found in this cell."]}}